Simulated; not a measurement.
{"material": "In₀.₁₂₅Ga₀.₈₇₅As₀.₄₃₇₅P₀.₅₆₂₅/Zn₀.₃₇₅Cd₀.₆₂₅S on GaAs(110)", "family": "junctions between semiconductors of different families", "design": {"substrate": "GaAs", "face": "110", "first": "In0.125Ga0.875As0.4375P0.5625", "second": "Zn0.375Cd0.625S"}, "junction": "In₀.₁₂₅Ga₀.₈₇₅As₀.₄₃₇₅P₀.₅₆₂₅/Zn₀.₃₇₅Cd₀.₆₂₅S on GaAs(110)", "substrate": "GaAs", "face": "110", "method": "VASP. Each layer is strained to the substrate's lattice and relaxed in r²SCAN+rVV10. Its band edges are HSE06's, plus the shift that spin–orbit coupling gives the valence edge in r²SCAN. A superlattice of the two, relaxed in r²SCAN, lines them up. An alloy's conduction edge is the centre of its lowest unfolded valley. Its valence edge comes from the centre of its cell's three top levels, split again by the standard three-band formula, with its parents' calculated splitting under this strain and the cell's own strength of spin–orbit coupling.", "check_against_measurements": {"summary": "Against 14 measured junctions between families, the barrier for holes missed by 0.38 eV on average and by up to 0.75. Ten have germanium or its tin alloy as one side, six of them from one laboratory, and all ten steps came out too large in size. Only two join a III–V to a II–VI, and both came out about 0.2 eV too small. The other two, with silicon and copper chloride, came out 0.6 eV too small, and silicon-rich layers were left out of these rules after that was seen. Ten were measured on (001), where the offset depends on the interface's make-up, and all were calculated on (110). Barriers for electrons missed by 0.34 on average, their changes were no better than predicting none, and the gaps weren't scored.", "properties": {"barrier for holes": {"bar": "missed, with values 0.38 eV off on average against a bar of 0.34, though its error in a change is 0.17 where predicting no change has 0.49", "least_change_taken_as_resolved": "0.65 eV"}}, "failed": {"barrier for electrons": "an error in a change of 0.34 eV, against a bar of 0.17 and 0.33 for predicting no change"}}, "limits": "The atoms are at rest and the interfaces abrupt. Each layer is taken as coherent and uniform, whether or not it could be grown so. This method's gaps are mostly too small, by up to about 0.3 eV in cubic III–V compounds, 0.5 in cubic II–VI ones and 0.9 in ZnO, so it can close a narrow gap that is really open. Real interfaces between families mix and dope each other, which is left out. Against the centre of the top levels in cells of 256 atoms, in r²SCAN without spin–orbit coupling, an alloy's valence edge was mostly within 0.04 eV, but up to 0.12 too low in alloys of very unlike anions, whose highest, partly localised level lay up to 0.18 above it. The small cell also mixes the valleys, so the conduction edge can lie 0.3 eV above the cell's lowest level, and is then uncertain by about 0.1.", "definition": "A barrier is the step in energy that a carrier meets in passing from the first layer into the second, as the mean of the superlattice's two interfaces. For electrons it is the second layer's conduction edge less the first's, and for holes the first layer's valence edge less the second's.", "barriers_eV": {"HSE06": {"electrons": -0.43, "holes": 1.232}, "HSE06 with spin–orbit coupling": {"electrons": -0.43, "holes": 1.261}}, "alignment_as_calculated": "of type II, with electrons in the second layer and holes in the first, whose edges lie 1.18 eV apart, though its smaller barrier is near enough to zero for the method's error to change the type", "first_layer": {"material": "In0.125Ga0.875As0.4375P0.5625", "cell": "one special quasirandom structure of 32 atoms", "unstrained_a_by_Vegards_law_A": 5.585, "mean_strain_in_plane_percent": 1.18, "strain_along_growth_axis_percent": -0.64, "mean_tensile_stress_in_plane_GPa": 2.0, "mean_bond_lengths_A": {"Ga–As": 2.457, "Ga–P": 2.387, "In–As": 2.578, "In–P": 2.525}, "band_gap_eV": {"HSE06": 1.652, "HSE06 with spin–orbit coupling": 1.611}, "HSE06_valleys_above_conduction_edge_eV": {"Γ": [0.0], "L": [0.18, 0.19, 0.33, 0.34], "Δ": [0.38, 0.39, 0.39], "X": [0.41, 0.41, 0.39]}, "splitting_of_top_two_valence_bands_from_its_parents_under_this_strain_eV": 0.097, "small_cells_own_highest_level_above_the_valence_edge_eV": 0.031, "structure_before_relaxing": {"cell_A": [[7.992, 0.0, 0.0], [0.0, 11.302, 0.0], [0.0, 0.0, 7.843]], "symbols": ["In", "As", "Ga", "As", "Ga", "P", "Ga", "As", "Ga", "As", "Ga", "P", "Ga", "As", "Ga", "As", "Ga", "P", "In", "P", "Ga", "P", "Ga", "As", "Ga", "P", "Ga", "P", "Ga", "P", "Ga", "P"], "positions_A": [[0.0, 0.0, 0.98], [0.0, 1.413, 2.941], [1.998, 2.826, 2.941], [1.998, 4.238, 0.98], [0.0, 0.0, 4.902], [0.0, 1.413, 6.863], [1.998, 2.826, 6.863], [1.998, 4.238, 4.902], [0.0, 5.651, 0.98], [0.0, 7.064, 2.941], [1.998, 8.476, 2.941], [1.998, 9.889, 0.98], [0.0, 5.651, 4.902], [0.0, 7.064, 6.863], [1.998, 8.476, 6.863], [1.998, 9.889, 4.902], [3.996, 0.0, 0.98], [3.996, 1.413, 2.941], [5.994, 2.826, 2.941], [5.994, 4.238, 0.98], [3.996, 0.0, 4.902], [3.996, 1.413, 6.863], [5.994, 2.826, 6.863], [5.994, 4.238, 4.902], [3.996, 5.651, 0.98], [3.996, 7.064, 2.941], [5.994, 8.476, 2.941], [5.994, 9.889, 0.98], [3.996, 5.651, 4.902], [3.996, 7.064, 6.863], [5.994, 8.476, 6.863], [5.994, 9.889, 4.902]]}, "structure_after_relaxing": {"cell_A": [[7.992, 0.0, 0.0], [0.0, 11.302, 0.0], [0.0, 0.0, 7.847]], "symbols": ["In", "As", "Ga", "As", "Ga", "P", "Ga", "As", "Ga", "As", "Ga", "P", "Ga", "As", "Ga", "As", "Ga", "P", "In", "P", "Ga", "P", "Ga", "As", "Ga", "P", "Ga", "P", "Ga", "P", "Ga", "P"], "positions_A": [[0.012, -0.097, 0.923], [0.079, 1.397, 3.019], [2.069, 2.787, 2.954], [2.021, 4.234, 0.972], [-0.043, -0.03, 4.968], [-0.021, 1.481, 6.797], [2.018, 2.76, 6.852], [2.04, 4.256, 4.909], [-0.036, 5.623, 0.961], [-0.013, 7.097, 2.925], [2.062, 8.455, 2.914], [2.116, 9.803, 0.969], [0.021, 5.673, 4.916], [0.0, 7.121, 6.88], [2.069, 8.447, 6.904], [2.011, 9.885, 4.931], [3.982, -0.038, 0.965], [3.92, 1.307, 2.93], [5.928, 2.836, 2.904], [5.972, 4.317, 0.879], [4.023, 0.012, 4.925], [4.008, 1.395, 6.882], [5.966, 2.816, 6.893], [5.968, 4.34, 4.994], [4.033, 5.703, 0.955], [4.011, 7.07, 2.941], [5.931, 8.505, 2.959], [5.877, 9.826, 0.978], [3.988, 5.749, 4.922], [3.999, 7.091, 6.864], [5.923, 8.499, 6.856], [5.967, 9.907, 4.916]]}}, "second_layer": {"material": "Zn0.375Cd0.625S", "cell": "one special quasirandom structure of 32 atoms", "unstrained_a_by_Vegards_law_A": 5.678, "mean_strain_in_plane_percent": -0.48, "strain_along_growth_axis_percent": 0.23, "mean_tensile_stress_in_plane_GPa": -0.6, "mean_bond_lengths_A": {"Cd–S": 2.521, "Zn–S": 2.348}, "band_gap_eV": {"HSE06": 2.454, "HSE06 with spin–orbit coupling": 2.442}, "HSE06_valleys_above_conduction_edge_eV": {"Γ": [0.0], "L": [1.73, 1.73, 1.69, 1.69], "X": [1.93, 1.93, 1.85], "Δ": [2.06, 2.06, 2.02]}, "splitting_of_top_two_valence_bands_from_its_parents_under_this_strain_eV": 0.02, "small_cells_own_highest_level_above_the_valence_edge_eV": 0.006, "structure_before_relaxing": {"cell_A": [[7.992, 0.0, 0.0], [0.0, 11.302, 0.0], [0.0, 0.0, 8.053]], "symbols": ["Zn", "S", "Zn", "S", "Cd", "S", "Zn", "S", "Zn", "S", "Cd", "S", "Zn", "S", "Cd", "S", "Cd", "S", "Cd", "S", "Cd", "S", "Cd", "S", "Zn", "S", "Cd", "S", "Cd", "S", "Cd", "S"], "positions_A": [[0.0, 0.0, 1.007], [0.0, 1.413, 3.02], [1.998, 2.826, 3.02], [1.998, 4.238, 1.007], [0.0, 0.0, 5.033], [0.0, 1.413, 7.046], [1.998, 2.826, 7.046], [1.998, 4.238, 5.033], [0.0, 5.651, 1.007], [0.0, 7.064, 3.02], [1.998, 8.476, 3.02], [1.998, 9.889, 1.007], [0.0, 5.651, 5.033], [0.0, 7.064, 7.046], [1.998, 8.476, 7.046], [1.998, 9.889, 5.033], [3.996, 0.0, 1.007], [3.996, 1.413, 3.02], [5.994, 2.826, 3.02], [5.994, 4.238, 1.007], [3.996, 0.0, 5.033], [3.996, 1.413, 7.046], [5.994, 2.826, 7.046], [5.994, 4.238, 5.033], [3.996, 5.651, 1.007], [3.996, 7.064, 3.02], [5.994, 8.476, 3.02], [5.994, 9.889, 1.007], [3.996, 5.651, 5.033], [3.996, 7.064, 7.046], [5.994, 8.476, 7.046], [5.994, 9.889, 5.033]]}, "structure_after_relaxing": {"cell_A": [[7.992, 0.0, 0.0], [0.0, 11.302, 0.0], [0.0, 0.0, 8.048]], "symbols": ["Zn", "S", "Zn", "S", "Cd", "S", "Zn", "S", "Zn", "S", "Cd", "S", "Zn", "S", "Cd", "S", "Cd", "S", "Cd", "S", "Cd", "S", "Cd", "S", "Zn", "S", "Cd", "S", "Cd", "S", "Cd", "S"], "positions_A": [[0.038, 0.078, 1.006], [0.12, 1.453, 2.891], [1.957, 2.902, 2.971], [1.992, 4.243, 1.006], [0.035, 0.096, 5.03], [0.12, 1.453, 7.169], [1.957, 2.902, 7.089], [1.86, 4.1, 5.03], [0.038, 5.582, 1.006], [0.016, 6.805, 3.021], [1.954, 8.405, 2.971], [1.877, 9.967, 1.006], [0.037, 5.567, 5.03], [0.016, 6.805, 7.039], [1.954, 8.405, 7.089], [1.998, 9.828, 5.03], [3.971, 0.07, 1.006], [3.88, 1.59, 3.016], [6.039, 2.886, 2.97], [5.988, 4.436, 1.006], [3.965, 0.08, 5.03], [3.88, 1.59, 7.044], [6.039, 2.886, 7.09], [6.097, 4.305, 5.03], [3.948, 5.588, 1.006], [3.992, 6.942, 2.894], [6.049, 8.413, 2.972], [6.123, 10.025, 1.006], [3.922, 5.583, 5.03], [3.992, 6.942, 7.166], [6.049, 8.413, 7.088], [5.999, 9.887, 5.03]]}}, "superlattice_before_relaxing": {"cell_A": [[7.992, 0.0, 0.0], [0.0, 11.302, 0.0], [0.0, 0.0, 31.791]], "symbols": ["In", "As", "Ga", "As", "Ga", "P", "Ga", "As", "Ga", "As", "Ga", "P", "Ga", "As", "Ga", "As", "Ga", "P", "In", "P", "Ga", "P", "Ga", "As", "Ga", "P", "Ga", "P", "Ga", "P", "Ga", "P", "In", "As", "Ga", "As", "Ga", "P", "Ga", "As", "Ga", "As", "Ga", "P", "Ga", "As", "Ga", "As", "Ga", "P", "In", "P", "Ga", "P", "Ga", "As", "Ga", "P", "Ga", "P", "Ga", "P", "Ga", "P", "Zn", "S", "Zn", "S", "Cd", "S", "Zn", "S", "Zn", "S", "Cd", "S", "Zn", "S", "Cd", "S", "Cd", "S", "Cd", "S", "Cd", "S", "Cd", "S", "Zn", "S", "Cd", "S", "Cd", "S", "Cd", "S", "Zn", "S", "Zn", "S", "Cd", "S", "Zn", "S", "Zn", "S", "Cd", "S", "Zn", "S", "Cd", "S", "Cd", "S", "Cd", "S", "Cd", "S", "Cd", "S", "Zn", "S", "Cd", "S", "Cd", "S", "Cd", "S"], "positions_A": [[0.012, 11.205, 0.923], [0.079, 1.397, 3.019], [2.069, 2.787, 2.954], [2.021, 4.234, 0.972], [7.948, 11.272, 4.968], [7.97, 1.481, 6.797], [2.018, 2.76, 6.852], [2.04, 4.256, 4.909], [7.956, 5.623, 0.961], [7.979, 7.097, 2.925], [2.062, 8.455, 2.914], [2.116, 9.803, 0.969], [0.021, 5.673, 4.916], [0.0, 7.121, 6.88], [2.069, 8.447, 6.904], [2.011, 9.885, 4.931], [3.982, 11.264, 0.965], [3.92, 1.307, 2.93], [5.928, 2.836, 2.904], [5.972, 4.317, 0.879], [4.023, 0.012, 4.925], [4.008, 1.395, 6.882], [5.966, 2.816, 6.893], [5.968, 4.34, 4.994], [4.033, 5.703, 0.955], [4.011, 7.07, 2.941], [5.931, 8.505, 2.959], [5.877, 9.826, 0.978], [3.988, 5.749, 4.922], [3.999, 7.091, 6.864], [5.923, 8.499, 6.856], [5.967, 9.907, 4.916], [0.012, 11.205, 8.771], [0.079, 1.397, 10.866], [2.069, 2.787, 10.801], [2.021, 4.234, 8.82], [7.948, 11.272, 12.816], [7.97, 1.481, 14.644], [2.018, 2.76, 14.699], [2.04, 4.256, 12.757], [7.956, 5.623, 8.809], [7.979, 7.097, 10.772], [2.062, 8.455, 10.762], [2.116, 9.803, 8.816], [0.021, 5.673, 12.764], [0.0, 7.121, 14.728], [2.069, 8.447, 14.752], [2.011, 9.885, 12.778], [3.982, 11.264, 8.812], [3.92, 1.307, 10.777], [5.928, 2.836, 10.752], [5.972, 4.317, 8.726], [4.023, 0.012, 12.772], [4.008, 1.395, 14.73], [5.966, 2.816, 14.741], [5.968, 4.34, 12.842], [4.033, 5.703, 8.802], [4.011, 7.07, 10.789], [5.931, 8.505, 10.807], [5.877, 9.826, 8.825], [3.988, 5.749, 12.769], [3.999, 7.091, 14.712], [5.923, 8.499, 14.704], [5.967, 9.907, 12.764], [0.038, 0.078, 16.701], [0.12, 1.453, 18.586], [1.957, 2.902, 18.666], [1.992, 4.243, 16.701], [0.035, 0.096, 20.725], [0.12, 1.453, 22.864], [1.957, 2.902, 22.784], [1.86, 4.1, 20.725], [0.038, 5.582, 16.701], [0.016, 6.805, 18.716], [1.954, 8.405, 18.666], [1.877, 9.967, 16.701], [0.037, 5.567, 20.725], [0.016, 6.805, 22.734], [1.954, 8.405, 22.784], [1.998, 9.828, 20.725], [3.971, 0.07, 16.701], [3.88, 1.59, 18.711], [6.039, 2.886, 18.665], [5.988, 4.436, 16.701], [3.965, 0.08, 20.725], [3.88, 1.59, 22.739], [6.039, 2.886, 22.784], [6.097, 4.305, 20.725], [3.948, 5.588, 16.701], [3.992, 6.942, 18.589], [6.049, 8.413, 18.667], [6.123, 10.025, 16.701], [3.922, 5.583, 20.725], [3.992, 6.942, 22.861], [6.049, 8.413, 22.783], [5.999, 9.887, 20.725], [0.038, 0.078, 24.749], [0.12, 1.453, 26.634], [1.957, 2.902, 26.714], [1.992, 4.243, 24.749], [0.035, 0.096, 28.773], [0.12, 1.453, 30.912], [1.957, 2.902, 30.832], [1.86, 4.1, 28.773], [0.038, 5.582, 24.749], [0.016, 6.805, 26.764], [1.954, 8.405, 26.714], [1.877, 9.967, 24.749], [0.037, 5.567, 28.773], [0.016, 6.805, 30.782], [1.954, 8.405, 30.832], [1.998, 9.828, 28.773], [3.971, 0.07, 24.749], [3.88, 1.59, 26.759], [6.039, 2.886, 26.713], [5.988, 4.436, 24.749], [3.965, 0.08, 28.773], [3.88, 1.59, 30.787], [6.039, 2.886, 30.833], [6.097, 4.305, 28.773], [3.948, 5.588, 24.749], [3.992, 6.942, 26.637], [6.049, 8.413, 26.715], [6.123, 10.025, 24.749], [3.922, 5.583, 28.773], [3.992, 6.942, 30.909], [6.049, 8.413, 30.831], [5.999, 9.887, 28.773]]}, "superlattice_after_relaxing": {"cell_A": [[7.992, 0.0, 0.0], [0.0, 11.302, 0.0], [0.0, 0.0, 31.791]], "symbols": ["In", "As", "Ga", "As", "Ga", "P", "Ga", "As", "Ga", "As", "Ga", "P", "Ga", "As", "Ga", "As", "Ga", "P", "In", "P", "Ga", "P", "Ga", "As", "Ga", "P", "Ga", "P", "Ga", "P", "Ga", "P", "In", "As", "Ga", "As", "Ga", "P", "Ga", "As", "Ga", "As", "Ga", "P", "Ga", "As", "Ga", "As", "Ga", "P", "In", "P", "Ga", "P", "Ga", "As", "Ga", "P", "Ga", "P", "Ga", "P", "Ga", "P", "Zn", "S", "Zn", "S", "Cd", "S", "Zn", "S", "Zn", "S", "Cd", "S", "Zn", "S", "Cd", "S", "Cd", "S", "Cd", "S", "Cd", "S", "Cd", "S", "Zn", "S", "Cd", "S", "Cd", "S", "Cd", "S", "Zn", "S", "Zn", "S", "Cd", "S", "Zn", "S", "Zn", "S", "Cd", "S", "Zn", "S", "Cd", "S", "Cd", "S", "Cd", "S", "Cd", "S", "Cd", "S", "Zn", "S", "Cd", "S", "Cd", "S", "Cd", "S"], "positions_A": [[0.019, 11.273, 1.051], [0.071, 1.547, 3.073], [2.059, 2.929, 2.98], [2.014, 4.294, 0.954], [7.938, 11.401, 5.019], [7.965, 1.614, 6.845], [2.009, 2.896, 6.89], [2.031, 4.391, 4.942], [7.981, 5.684, 0.998], [7.979, 7.24, 2.913], [2.052, 8.593, 2.999], [2.099, 9.893, 1.057], [0.01, 5.804, 4.918], [-0.004, 7.242, 6.897], [2.06, 8.573, 6.955], [2.003, 10.022, 5.0], [3.943, 11.323, 1.106], [3.909, 1.45, 2.988], [5.92, 2.974, 2.968], [5.97, 4.486, 0.986], [4.017, 0.141, 4.973], [4.003, 1.535, 6.911], [5.963, 2.95, 6.945], [5.958, 4.475, 5.054], [3.998, 5.741, 1.099], [3.996, 7.216, 2.997], [5.924, 8.645, 3.02], [5.866, 9.964, 1.064], [3.98, 5.883, 4.97], [3.993, 7.222, 6.913], [5.922, 8.623, 6.908], [5.96, 10.035, 4.979], [0.009, 11.342, 8.828], [0.076, 1.525, 10.933], [2.071, 2.914, 10.857], [2.015, 4.36, 8.869], [7.957, 11.388, 12.879], [7.986, 1.518, 14.766], [1.992, 2.849, 14.708], [2.033, 4.403, 12.814], [7.95, 5.75, 8.836], [7.981, 7.232, 10.794], [2.066, 8.579, 10.789], [2.111, 9.935, 8.855], [0.028, 5.819, 12.789], [0.013, 7.144, 14.821], [2.03, 8.507, 14.716], [2.015, 10.006, 12.8], [3.978, 11.391, 8.822], [3.918, 1.43, 10.775], [5.923, 2.964, 10.804], [5.967, 4.445, 8.777], [4.025, 0.139, 12.76], [4.015, 1.595, 14.62], [6.015, 2.876, 14.687], [5.983, 4.492, 12.878], [4.028, 5.827, 8.844], [4.012, 7.195, 10.822], [5.93, 8.63, 10.837], [5.875, 9.959, 8.865], [3.99, 5.903, 12.824], [4.0, 7.204, 14.79], [5.98, 8.542, 14.674], [5.973, 10.026, 12.796], [0.024, 0.031, 16.57], [0.127, 1.317, 18.538], [1.968, 2.77, 18.646], [2.015, 4.171, 16.692], [0.045, -0.04, 20.673], [0.124, 1.317, 22.807], [1.967, 2.762, 22.742], [1.868, 3.966, 20.697], [0.027, 5.546, 16.666], [0.018, 6.664, 18.736], [1.962, 8.263, 18.567], [1.901, 9.875, 16.611], [0.038, 5.425, 20.73], [0.019, 6.674, 22.721], [1.961, 8.276, 22.717], [2.002, 9.681, 20.641], [3.999, 0.04, 16.578], [3.883, 1.451, 18.682], [6.041, 2.752, 18.587], [5.984, 4.276, 16.567], [3.965, -0.058, 20.698], [3.881, 1.436, 22.726], [6.035, 2.742, 22.727], [6.102, 4.157, 20.661], [3.977, 5.611, 16.536], [4.004, 6.795, 18.547], [6.053, 8.271, 18.603], [6.114, 9.882, 16.615], [3.932, 5.444, 20.687], [3.999, 6.811, 22.817], [6.052, 8.287, 22.723], [6.004, 9.754, 20.657], [0.044, -0.062, 24.685], [0.125, 1.332, 26.552], [1.967, 2.771, 26.66], [2.003, 4.107, 24.702], [0.03, -0.034, 28.672], [0.093, 1.409, 30.762], [1.99, 2.815, 30.798], [1.88, 3.964, 28.713], [0.036, 5.437, 24.726], [0.02, 6.661, 26.738], [1.955, 8.271, 26.675], [1.882, 9.824, 24.698], [0.033, 5.419, 28.751], [-0.0, 6.794, 30.698], [1.98, 8.387, 30.873], [1.992, 9.704, 28.729], [3.975, -0.067, 24.76], [3.879, 1.442, 26.787], [6.033, 2.744, 26.667], [5.986, 4.292, 24.699], [3.965, -0.054, 28.826], [3.88, 1.36, 30.945], [5.975, 2.85, 30.9], [6.1, 4.144, 28.741], [3.956, 5.463, 24.711], [3.996, 6.81, 26.603], [6.056, 8.275, 26.675], [6.127, 9.887, 24.703], [3.941, 5.435, 28.731], [3.994, 6.86, 30.839], [6.004, 8.419, 30.876], [5.999, 9.765, 28.72]]}, "run_times": ["r²SCAN+rVV10 relaxation of a strained layer in VASP, 2 runs (32 atoms): 1,835 to 3,207 s each on 16 vCPUs (AMD EPYC).", "r²SCAN and HSE06 levels of a strained layer in VASP, 2 runs (32 atoms): 1,764 to 1,796 s each on 16 vCPUs (AMD EPYC).", "r²SCAN levels of a strained layer, without and with spin–orbit coupling, in VASP, 2 runs (32 atoms): 518 to 834 s each on 16 vCPUs (AMD EPYC).", "r²SCAN relaxation of the superlattice in VASP (128 atoms): 4,172 s on 60 vCPUs (AMD EPYC)."]}